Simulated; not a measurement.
{"formula": "Ca3GaAs3", "space_group": "Pnma", "property": "relaxed structure and formation energy", "method": {"name": "r²SCAN", "program": "dft", "known_error": "On compounds other than oxides and halides in our tests, it missed measured formation enthalpies by 0.06 eV per atom and volumes by 1.6% on average. Its competing phases and elements may have used one too. Put on one zero, their energies agreed within 0.13 meV per atom in nine of ten, but about one magnetic run in fifty ended in another state."}, "notes": ["A learned potential took the relaxation's first steps, and DFT finished it. No distortion of lower symmetry was looked for, except any that an order of spins or orbitals brings, so the crystal may be unstable against one.", "The hull is built from a list of measured and predicted phases of these elements, in the same method. Most of those were relaxed by a learned potential and then loosely by DFT, which in a few left the potential's cell as it was.", "A label such as Ca1 counts that element's sites, in the structure's order.", "The formation energy is relative to fcc Ca, α-Ga and black As (not its usual form).", "Our list of phases has no other structure of this formula, so none was compared."], "values": {"formation_energy_eV_per_atom": -1.203, "energy_above_hull_meV_per_atom": 0, "cohesive_energy_eV_per_atom": 3.73, "band_gap_eV": 0.74, "gap_is_direct": true, "least_direct_gap_eV": 0.74, "density_g_per_cm3": 4.01, "volume_Å3_per_atom": 24.55, "magnetic_order": "none", "dimensions_of_bonding": 3, "is_polar": false, "nearest_neighbours_Å": {"Ga–As": 2.51, "Ca–As": 2.9}, "neighbours": {"Ca1": "6 As at 2.96 to 3.26 Å [CaAs₆ octahedron, uneven bonds, angles 85 to 98°]", "Ca2": "5 As (2 at 2.90, 1 at 2.96 and 2 at 3.03 Å) and 2 Ga at 3.10 Å [1 more As at 3.75 Å]", "Ca3": "6 As at 2.94 to 3.37 Å [CaAs₆ octahedron, uneven bonds, angles 83 to 96°]", "Ga": "4 As (1 at 2.51, 1 at 2.52 and 2 at 2.56 Å) and 2 Ca at 3.10 Å [GaAs₄ tetrahedron, angles 103 to 112°]", "As1": "2 Ga at 2.56 Å (110° apart) and 5 Ca at 2.96 to 3.26 Å", "As2 and As3": "1 Ga at 2.51 to 2.52 Å and 6 Ca at 2.90 to 3.37 Å"}, "shortest_distances_of_other_pairs_Å": {"Ca–Ca": 3.48}, "lowest_mixture_of_other_formulas": [{"formula": "Ca3Ga2As4", "space_group": "Pnnm", "share_of_atoms": 0.482, "formation_energy_eV_per_atom": -1.039, "structure_is_by_analogy": true}, {"formula": "Ca14GaAs11", "space_group": "I4_1/acd", "share_of_atoms": 0.464, "formation_energy_eV_per_atom": -1.354, "structure_is_from": "the Materials Project"}, {"formula": "CaGaAs", "space_group": "Cmcm", "share_of_atoms": 0.054, "formation_energy_eV_per_atom": -0.956, "structure_is_by_analogy": true}], "energy_above_that_mixture_meV_per_atom": -22}, "measured": ["Measured: density 4.02 g/cm³ (orthorhombic, calculated from X-ray cell)."], "structure": {"cell": {"a": 12.216, "b": 4.192, "c": 13.42}, "sites": [["Ca", "4c", 0.0647, 0.25, 0.1084], ["Ca", "4c", 0.2733, 0.25, 0.2847], ["Ca", "4c", 0.3526, 0.25, 0.9991], ["Ga", "4c", 0.0625, 0.25, 0.7025], ["As", "4c", 0.0421, 0.25, 0.3506], ["As", "4c", 0.1057, 0.25, 0.8864], ["As", "4c", 0.2483, 0.25, 0.6225]], "relaxed_in": "r²SCAN", "before_relaxation": {"source": "a calculated one from the Materials Project", "space_group": "Pnma", "cell": {"a": 12.214, "b": 4.201, "c": 13.444}, "sites": [["Ca", "4c", 0.0635, 0.25, 0.1088], ["Ca", "4c", 0.2724, 0.25, 0.2841], ["Ca", "4c", 0.3518, 0.25, 0.9987], ["Ga", "4c", 0.0636, 0.25, 0.7023], ["As", "4c", 0.0411, 0.25, 0.3505], ["As", "4c", 0.1071, 0.25, 0.8863], ["As", "4c", 0.2495, 0.25, 0.6224]]}}, "notes_on_the_results": {"notes": ["Through its 6 As, Ca1 shares faces with 2 Ca, edges with 5 Ca and 2 Ga, and corners with 13 Ca (Ca–As–Ca 123 to 152°) and 3 Ga. Through its 5 As, Ca2 shares a face with 1 Ca, edges with 6 Ca and 2 Ga, and corners with 9 Ca (Ca–As–Ca 123 to 156°) and 2 Ga. Through its 6 As, Ca3 shares a face with 1 Ca, edges with 7 Ca and 3 Ga, and corners with 10 Ca (Ca–As–Ca 126 to 156°) and 3 Ga. Through its 4 As, Ga shares edges with 7 Ca, and corners with 8 Ca and 2 Ga (Ga–As–Ga 110°).", "The relaxed crystal is itself among the listed phases, one from the Materials Project, and the Materials Project or the COD lists a sample in its space group.", "No moments survive from a start with parallel spins.", "The band gap is direct, at Γ.", "At its size, the gap in r²SCAN is typically 20 to 40% too narrow, by our tests, and can be under half the real one."]}, "run_times": {"relaxation_and_ground_state": ["The learned potential PET-MAD, first guess at the structure, which DFT may not use (28 atoms): 14 s on 4 vCPUs (AMD EPYC).", "r²SCAN single point (28 atoms, 12 k-points, spin-polarised): 47 s on 4 vCPUs (AMD EPYC).", "r²SCAN single point (28 atoms, 81 k-points): 18 s on 16 vCPUs (AMD EPYC).", "r²SCAN relaxation (28 atoms, 32 k-points, 4 steps): 23 s on 16 vCPUs (AMD EPYC).", "r²SCAN single point with band energies, 2 runs (28 atoms, 40 k-points): 16 s (bands at 4 k-points) and 38 s (bands at 70 k-points) on 16 vCPUs (AMD EPYC).", "Together these used 29 vCPU-minutes."]}}